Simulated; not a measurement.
{"formula": "C7H7AgO3S", "space_group": "P2_1/c", "property": "effective masses", "method": {"name": "r²SCAN+rVV10 without spin–orbit coupling or phonons, as the bare bands' conductivity masses, averaged over each edge's carriers at 300 K", "program": "The DFT code and BoltzTraP2 26.3.1", "known_error": "We have no test on bands as narrow as its holes', whose masses depend strongly on the functional, and whose real carriers often hop as small polarons, while in our tests the electrons' masses of 12 semiconductors were 8% off HSE06's."}, "notes": ["The layers lie in the bc plane.", "A carrier's mass is the harmonic mean over directions.", "The distance to the next band is the least at one k-point, among the states within 0.1 eV of the edge.", "A density-of-states mass gives the effective density of states at 300 K, and can lie under the conductivity mass where a band isn't parabolic.", "Values are capped at 50 mₑ. A heavier mass is only rough, and the interpolation's noise can make it far too light.", "Coordinates of k are in the reciprocal axes of the conventional cell.", "The remaining notes are on the crystal's structure and ground state.", "r²SCAN+rVV10 puts Cu's and Ag's filled d levels too high, so such a compound's gap is typically 0.6 to 1.1 eV too narrow, and can close."], "values": {"electron_mass_mₑ": 1.4, "electron_masses_by_direction_mₑ": {"along c": 0.9, "along b": 1.0, "normal to the bc plane": 11}, "electron_mass_within_layers_mₑ": 0.96, "electron_density_of_states_mass_mₑ": 1.4, "effective_density_of_conduction_states_at_300_K_per_cm3": 4.4e+19, "conduction_bottom_at": "zone-boundary point k = (0.5, 0, 0)", "distance_to_the_next_conduction_band_eV": 0.14, "hole_mass_mₑ": 7.5, "hole_masses_by_direction_mₑ": {"along b": 4.5, "along c": 5.5, "normal to the bc plane": "over 50"}, "hole_mass_within_layers_mₑ": 5.0, "hole_density_of_states_mass_mₑ": 5.3, "effective_density_of_valence_states_at_300_K_per_cm3": 3.1e+20, "valence_top_at": "Γ", "distance_to_the_next_valence_band_eV": 0.03}, "structure": {"cell": {"a": 15.261, "b": 5.862, "c": 8.46, "beta": 94.48}, "sites": [["Ag", "4e", 0.0354, 0.1243, 0.2983], ["H", "4e", 0.1639, 0.0837, 0.59], ["H", "4e", 0.2794, 0.5627, 0.3169], ["H", "4e", 0.2911, 0.1701, 0.0609], ["H", "4e", 0.4073, 0.6874, 0.785], ["H", "4e", 0.4255, 0.1736, 0.7778], ["H", "4e", 0.4384, 0.117, 0.9828], ["H", "4e", 0.4966, 0.1546, 0.4018], ["C", "4e", 0.2145, 0.6926, 0.956], ["C", "4e", 0.217, 0.0236, 0.5233], ["C", "4e", 0.283, 0.7299, 0.3712], ["C", "4e", 0.2894, 0.1623, 0.5064], ["C", "4e", 0.3543, 0.6283, 0.8531], ["C", "4e", 0.3585, 0.09, 0.4199], ["C", "4e", 0.434, 0.2461, 0.3951], ["O", "4e", 0.0456, 0.7154, 0.9791], ["O", "4e", 0.1154, 0.0193, 0.8388], ["O", "4e", 0.1385, 0.5081, 0.6283], ["S", "4e", 0.1226, 0.6304, 0.4782]], "relaxed_in": "r²SCAN+rVV10", "starting_structure": "a measured one from the Crystallography Open Database"}, "ground_state": {"method": "r²SCAN+rVV10", "program": "dft", "energy_above_hull_meV_per_atom": 230, "magnetic_order": "none"}, "notes_on_the_results": {"notes": ["The valence band comes within 0.02 eV of its top at the zone-boundary point k = (0.5, 0, 0) too.", "Holes, whose edge lies at Γ: 4.54 mₑ along b, 5.55 along c and 610 normal to the bc plane, with a harmonic mean of 7.46. Within the layers the mass runs from 4.54 mₑ along b to 5.55 along c, with a harmonic mean of 5.00. Their band comes within 0.02 eV of that edge at the zone-boundary point k = (0.5, 0, 0), where the gap counts as direct. Their density-of-states mass, with all bands and valleys, is 5.32 mₑ. At the edge's own wavevector, the next band lies 0.19 eV lower. Among the states within 0.1 eV of the edge, that vertical distance falls to about 0.03 eV.", "The remaining notes are on the crystal's structure and ground state.", "Its volume ends 5% smaller than in the measured structure from which it began. The calculation leaves out thermal and zero-point expansion."]}, "run_times": {"this_property": ["r²SCAN+rVV10 single point with band energies, 5 runs (76 atoms, 18 k-points): from 22 s (bands at 28 k-points) to 3.4 min (bands at 320 k-points) on 16 vCPUs (AMD EPYC), summing to 7.7 min.", "BoltzTraP2, band interpolation and Boltzmann transport (76 atoms, 10 bands, 294 irreducible k-points): 5 s on 4 vCPUs (AMD EPYC).", "Together these used 2.1 vCPU-hours."]}}